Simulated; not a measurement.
{"formula": "Gd2Cu2Cd", "space_group": "P4/mbm", "property": "Mössbauer parameters", "of": {"nucleus": "155Gd"}, "method": {"name": "r²SCAN", "program": "dft", "known_error": "In our tests its isomer shifts missed 17 measured ones by 0.02 mm/s on average, of a range of 0.7."}, "notes": ["The parameters are for atoms at rest. Velocities are for the γ ray of 86.5 keV. The coupling is eQVzz, for the ground level's tabulated quadrupole moment Q of +1270 mb (Stone, IAEA, INDC(NDS)-0833, 2021).", "The isomer shift is against a source in SmPd₃, from the density at the nucleus by a straight line that is fitted to the measured shifts of 17 sites. Thirteen of those sites are in closely related silicides, and none is in an oxide. In our tests on three metals, Vzz was 0.4 to 1.6 times the measured one.", "Spin–orbit coupling is left out, which can move the gradients at and beside Gd. In our tests it moved some heavy elements' by next to nothing, and Bi's in Bi₂Se₃ by over half.", "The gradients are those of the magnetic state, whose order, uneven filling of the orbitals or slight distortion can give a site a gradient or an asymmetry that the structure's symmetry forbids.", "Where the asymmetry is near 1, the signs and Vzz's axis say little.", "The remaining notes are on the crystal's structure and ground state.", "r²SCAN can choose the wrong magnetic order in a metal."], "values": {"sites": {"Gd": {"isomer_shift_mm_per_s": 0.25, "quadrupole_coupling_mm_per_s": 2.44, "Vzz_1e21_V_per_m2": 5.54, "asymmetry": 0.93, "Vzz_axis": "at right angles to c"}}}, "structure": {"cell": {"a": 7.525, "c": 3.798}, "sites": [["Gd", "4g", 0.1742, 0.6742, 0], ["Cu", "4h", 0.3807, 0.8807, 0.5], ["Cd", "2b", 0, 0, 0.5]], "relaxed_in": "r²SCAN", "starting_structure": "a calculated one from the Open Quantum Materials Database"}, "ground_state": {"method": "r²SCAN", "program": "dft", "energy_above_hull_meV_per_atom": 11, "magnetic_order": "ferromagnetic"}, "notes_on_the_results": {"notes": ["No hyperfine field is given, since in our tests at Eu and Gd its contact part was 3 to 8 times the whole measured field.", "The remaining notes are on the crystal's structure and ground state.", "The crystal lies 11 meV per atom above another structure of this formula, one built by analogy with a form of Nd₂Cu₂Cd, in space group Cmmm."]}, "run_times": {"this_property": ["r²SCAN single point with electric field gradients, 2 runs (10 atoms, spin-polarised): 69 s (882 k-points) and 1.9 min (1,792 k-points) on 16 vCPUs (AMD EPYC)."]}}